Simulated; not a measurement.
{"formula": "Cs2Cu3NiF10", "space_group": "P-1", "property": "effective masses", "method": {"name": "r²SCAN+U without spin–orbit coupling or phonons, as the bare bands' conductivity masses, averaged over each edge's carriers at 300 K", "program": "The DFT code and BoltzTraP2 26.3.1"}, "notes": ["A carrier's mass is the harmonic mean over directions.", "The distance to the next band is the least at one k-point, among the states within 0.1 eV of the edge.", "A density-of-states mass is that of one band with both spins which would hold as many carriers.", "The moments are held in their order, which a real crystal may have lost at 300 K. Another order, even of nearly the same energy, can halve or double a heavy mass.", "Values are capped at 50 mₑ. A heavier mass is only rough, and the interpolation's noise can make it far too light.", "These masses can depend strongly on the U, and with the same U two codes differed by a quarter in one of our tests. Real carriers in such a crystal may hop as small polarons, which are left out.", "Coordinates of k are in the reciprocal axes of the conventional cell.", "The remaining notes are on the crystal's structure and ground state.", "r²SCAN+U can choose the wrong magnetic order, or give one to a crystal that really has none."], "caution": "Some of these results are doubtful; see the notes after them.", "structure": {"cell": {"a": 6.484, "b": 6.828, "c": 7.135, "alpha": 98.68, "beta": 116.7, "gamma": 110.44}, "sites": [["Cs", "2i", 0.2272, 0.3693, 0.6304], ["Cu", "1a", 0, 0, 0], ["Cu", "1c", 0, 0.5, 0], ["Cu", "1d", 0.5, 0, 0], ["Ni", "1f", 0.5, 0, 0.5], ["F", "2i", 0.1333, 0.7195, 0.9018], ["F", "2i", 0.1914, 0.0337, 0.3033], ["F", "2i", 0.2859, 0.6669, 0.3052], ["F", "2i", 0.3163, 0.1811, 0.0172], ["F", "2i", 0.3519, 0.9471, 0.6905]], "relaxed_in": "r²SCAN+U (U = 2.4 eV on Ni)", "starting_structure": "a calculated one from the Alexandria database"}, "values": {"electron_mass_mₑ": 5.9, "electron_masses_by_direction_mₑ": {"at 20° from c": 4.1, "at 19° from the normal to the bc plane": 4.9, "at 16° from b": 17}, "electron_density_of_states_mass_mₑ": 4.8, "effective_density_of_conduction_states_at_300_K_per_cm3": 2.6e+20, "conduction_bottom_at": "Γ", "distance_to_the_next_conduction_band_of_its_spin_eV": 0.15, "distance_to_the_conduction_bottom_of_the_other_spin_eV": 2.79, "hole_mass_mₑ": 7.2, "hole_masses_by_direction_mₑ": {"at 20° from [110]": 2.9, "at 17° from b": 14, "normal to the ab plane": "over 50"}, "hole_density_of_states_mass_mₑ": 6.3, "effective_density_of_valence_states_at_300_K_per_cm3": 4e+20, "valence_top_at": "zone-boundary point k = (0, 0.5, 0)", "distance_to_the_next_valence_band_of_its_spin_eV": 0.55, "distance_to_the_valence_top_of_the_other_spin_eV": 0.51}, "ground_state": {"method": "r²SCAN+U", "program": "dft", "energy_above_hull_meV_per_atom": 0, "magnetic_order": "ferrimagnetic"}, "notes_on_the_results": {"notes": ["Holes, whose edge lies at the zone-boundary point k = (0, 0.5, 0): 2.91 mₑ at 20° from [110], 14.2 at 17° from b and 210 normal to the ab plane, with a harmonic mean of 7.16. Their density-of-states mass, that of one band with both spins which would hold as many carriers as all their valleys do, is 6.32 mₑ. At the edge's own wavevector, the next band of its spin lies 0.69 eV lower. Among the states within 0.1 eV of the edge, that vertical distance falls to about 0.55 eV. The other spin's edge lies about 0.51 eV lower.", "HSE06 puts the valence top at Γ, so the holes' masses may differ from these.", "The gap of these bands, 1.13 eV, is well under HSE06's, 4.26, but HSE06 can overstate the gaps of such compounds, so either may be the nearer.", "The remaining notes are on the crystal's structure and ground state.", "The crystal has moments on Cu, which has no U, and in our tests on such compounds the gap in r²SCAN+U was typically a third of HSE06's."], "on_the_method": {"known_error": "We have no test on magnets or on bands as narrow as its electrons' and holes', whose masses depend strongly on the functional and the U, and whose real carriers often hop as small polarons."}}, "run_times": {"this_property": ["r²SCAN+U single point with band energies, 6 runs (16 atoms, 180 k-points, spin-polarised): from 33 s (bands at 1 k-point) to 2.0 min (bands at 320 k-points) on 16 vCPUs (Intel Xeon), summing to 6.0 min.", "BoltzTraP2, band interpolation and Boltzmann transport (16 atoms, 4 bands, 443 irreducible k-points): 6 s on 4 vCPUs (AMD EPYC).", "Together these used 96 vCPU-minutes."]}}